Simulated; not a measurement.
{"formula": "TmNi2B2C", "space_group": "I4/mmm", "property": "the elastic constants, and the bulk, shear and Young's moduli, in a hybrid", "method": {"name": "small strains in a hybrid, starting from the crystal as relaxed in HSEsol", "program": "dft", "run_in": "HSEsol", "as_run": ["The DFT code strained the relaxed crystal in HSEsol. Its stresses are corrected for a coarse k-mesh by runs of r²SCAN. r²SCAN has next to no gap there, so a second coarse mesh checks that correction."], "in_general": "The crystal is strained slightly along each independent direction, in the hybrid that relaxed it and its own magnetic order. Each cell's atoms are relaxed on a coarse k-mesh, and r²SCAN's change of stress on a fine one corrects for that, except in a magnetic or correlated insulator, or where a strain nearly closes r²SCAN's gap. The moduli are Hill's means at 0 K. The DFT code relaxes the crystal and each strained cell's atoms, and gives the stresses. Our own scripts combine them and fit the constants.", "caveats": ["Those differ slightly, which adds to the error of any difference between the runs, and can by itself fail a check.", "Our PAW files hold the 4f electrons of Tm in the core, as those of a trivalent ion, so its 4f moments and levels are left out unless a method treats that shell by name."]}, "structure": {"cell": {"a": 3.469, "c": 10.158}, "sites": [["Tm", "2a", 0, 0, 0], ["Ni", "4d", 0, 0.5, 0.25], ["B", "4e", 0, 0, 0.3539], ["C", "2b", 0, 0, 0.5]], "relaxed_in": "HSEsol", "starting_structure": "a calculated one from the Materials Project"}, "values": {"bulk_modulus_in_GPa": 213, "shear_modulus_in_GPa": 78, "Young's_modulus_in_GPa": 209}, "notes_on_the_results": {"notes": ["The DFT code strained the relaxed crystal in HSEsol. Its stresses are corrected for a coarse k-mesh by runs of r²SCAN. r²SCAN has next to no gap there, so a second coarse mesh checks that correction.", "Elastic constants in GPa (atoms relaxed under strains of about 2%, x along a and y in the plane of a and b): C₁₁ = 314, C₁₂ = 160, C₁₃ = 171, C₃₃ = 285, C₄₄ = 67.0, C₆₆ = 137.", "A polycrystal, by Hill's mean: bulk modulus 213 GPa, shear modulus 78.3 GPa, Young's modulus 209 GPa, Poisson's ratio 0.34.", "With 486 k-points on the coarse mesh in place of 243, the bulk and shear moduli are 213 and 76.5 GPa, and single strains' stiffnesses move by up to 4%.", "Held at HSEsol's lattice and not its own, and with its atoms relaxed, r²SCAN gives a bulk modulus of 227 GPa and a shear modulus of 79.8 GPa."], "on_the_method": {"caveats": ["With 486 k-points on the coarse mesh in place of 243, the bulk and shear moduli are 213 and 76.5 GPa, and single strains' stiffnesses move by up to 4%."]}}, "run_times": {"this_calculation": ["r²SCAN relaxation in a fixed cell for the elastic constants, 5 runs (6 atoms, 20×20×20 k-mesh): from 34 s (4 steps) to 2.3 min (5 steps) on 16 vCPUs (AMD EPYC), summing to 6.0 min.", "HSEsol relaxation in a fixed cell for the elastic constants, 4 runs (6 atoms, 243 k-points): from 2.1 min (5 steps) to 4.4 min (6 steps) on 16 vCPUs, summing to 14 min.", "r²SCAN single point for the elastic constants, 8 runs (6 atoms): from 11 s (243 k-points) to 17 s (486 k-points) on 4 vCPUs (Intel Xeon), summing to 1.9 min.", "r²SCAN single point for the elastic constants, 4 runs (6 atoms, 20×20×20 k-mesh): 10 to 21 s each on 16 vCPUs (AMD EPYC), summing to 61 s.", "HSEsol single point for the elastic constants, 4 runs (6 atoms, 486 k-points): 66 to 93 s each on 16 vCPUs (AMD EPYC), summing to 5.5 min.", "Together these used 7.1 vCPU-hours."]}}